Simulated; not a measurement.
{"formula": "NpBr4Cl2", "space_group": "P-1", "property": "refractive index and optical absorption", "method": {"name": "r²SCAN+rVV10 by independent particles, moved to HSE06's gap, without excitons, local fields, phonons or spin–orbit coupling", "program": "dft", "known_error": "We have no test on magnets, and in our tests on 54 other crystals with direct gaps over 1.2 eV, it missed the refractive index measured below the gap by 3% on average."}, "notes": ["In a magnet one shift for all transitions is crude, and those within an ion's own shell, which colour many such crystals, are missing. With Np, spin–orbit coupling could lower the edge by anything from almost nothing to about 1.2 eV, and no value from this spectrum is corrected for that. If p, d or f levels of Np form a band edge, spin–orbit coupling mixes them, which can brighten a weak or forbidden transition, though not one that parity forbids, and can shrink the spread between polarisations. r²SCAN+rVV10 misplaces the f levels of Np, so the transitions from or to them are unreliable.", "Spin–orbit coupling, which is left out, splits a partly filled f shell, and may change the gap and this spectrum markedly.", "The onsets share the error of HSE06's gap. We have no test on such magnets, and in our tests on four magnetic dioxides of actinides HSE06 missed the measured gap by 0.3 eV on average.", "The remaining notes are on the crystal's structure and ground state.", "A partly filled 5f shell has several states in r²SCAN, and a calculation can end in one that is up to 0.1 eV per atom above the lowest, with another gap and another ranking of the magnetic orders.", "The ground state's moments on neptunium are the spins alone, without the orbital moments that spin–orbit coupling brings. The real moments on neptunium, and their order, may be quite different, or they may vanish.", "r²SCAN puts the filled 5f levels of neptunium too high and the empty ones too low, so the real gap may be much wider than r²SCAN's, as it was by 1.5 to 2 eV in our tests of three dioxides.", "With spin–orbit coupling a gap in r²SCAN+rVV10 is usually too narrow, so it needn't be nearer the real one than the gap without.", "r²SCAN+rVV10 can choose the wrong magnetic order, or give one to a crystal that really has none."], "structure": {"cell": {"a": 6.374, "b": 6.608, "c": 7.03, "alpha": 63.33, "beta": 63.97, "gamma": 61.56}, "sites": [["Np", "1a", 0, 0, 0], ["Br", "2i", 0.0997, 0.3964, 0.7521], ["Br", "2i", 0.4077, 0.7618, 0.7551], ["Cl", "2i", 0.228, 0.9174, 0.2464]], "relaxed_in": "r²SCAN+rVV10", "starting_structure": "a calculated one from the Alexandria database"}, "values": {"refractive_index_at_long_wavelengths": 2.35, "electronic_permittivity": 5.52, "refractive_index_at_589_nm": 3.13, "refractive_index_at_589_nm_by_polarisation": {"at 29° from a": 2.91, "at 56° from b": 3.01, "nearly perpendicular to the ab plane": 3.46}, "birefringence_at_long_wavelengths": 0.243, "birefringence_at_589_nm": 0.554, "abbe_number": null, "onset_of_direct_absorption_at_1_per_μm_eV": 1.81, "onset_above_band_gap_eV": 0.04, "onset_of_direct_absorption_at_10_per_μm_eV": 1.98, "direct_absorption_at_589_nm_per_μm": 27, "efficiency_of_an_ideal_solar_cell_0.5_μm_thick_by_direct_absorption_percent": 26.5}, "ground_state": {"method": "r²SCAN+rVV10", "program": "dft", "energy_above_hull_meV_per_atom": 71, "magnetic_order": "antiferromagnetic"}, "notes_on_the_results": {"notes": ["Every transition is moved up by 0.49 eV, which makes the least direct gap 1.76 eV, as in HSE06. That is also its band gap.", "The transition across r²SCAN+rVV10's least direct gap is weak: its Kane energy 2|p|²/m is 0.03 eV, as a mean over polarisations. The first transition at that point whose mean Kane energy is 1 eV or more lies 2.59 eV higher.", "Some polarisation reaches 1 per μm at 1.78 eV, and at 1.93 eV all of them do, a spread of 0.14 eV. The first polarisation lies at 36° from b and the last at 28° from c, 69° apart.", "Up to 9 eV, the mean ε₂, smoothed by 0.1 eV, has 5 peaks, of which the lowest in energy and the most prominent are 6.2 at 2.2 eV, 4.2 at 4.5 eV, 3.2 at 5.2 eV and 2.6 at 7.1 eV.", "Light of 589 nm lies above the direct gap, so the index there is the real part of a complex one, which we haven't tested and which can change fast with the wavelength. The mean index doesn't rise from 656 nm to 486, where it is 3.17 and 2.11, so it has no Abbe number.", "Sunlight (AM1.5G) offers 20.6 mA/cm² above the band gap of 1.76 eV, of which a film 500 nm thick on a mirror, with no reflection at its front, absorbs 19.7. With only the radiative loss of a perfect absorber with that gap, a film's efficiency would be 26.5%."]}, "run_times": {"this_property": ["HSE06 single point with band energies (14 atoms, 24 k-points, bands at 4 k-points, spin-polarised): 6.5 min on 32 vCPUs (Intel Xeon).", "PBEsol+U single point, 4 runs (14 atoms, 12 k-points, spin-polarised): 16 to 20 s each on 4 vCPUs (Intel Xeon), summing to 69 s.", "PBEsol+U search for the lowest filling of the orbitals (14 atoms, 12 k-points, spin-polarised, light settings): 29 s on 4 vCPUs (Intel Xeon Platinum 8488C).", "HSE06 single point (14 atoms, 24 k-points, spin-polarised): 2.5 min on 32 vCPUs (AMD EPYC).", "r²SCAN+rVV10 single point with independent-particle optics, 2 runs (14 atoms, 108 k-points, spin-polarised): 94 s (1 k-point for the optics, 47 empty bands) and 17 min (102 empty bands, k·p interpolation between the k-points) on 16 vCPUs (Intel Xeon).", "Together these used 9.8 vCPU-hours."]}}